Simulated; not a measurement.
{"formula": "Fe4OF7", "space_group": "P2_1", "property": "effective masses", "method": {"name": "r²SCAN+U without spin–orbit coupling or phonons, as the bare bands' conductivity masses, averaged over each edge's carriers at 300 K", "program": "The DFT code and BoltzTraP2 26.3.1"}, "notes": ["A carrier's mass is the harmonic mean over directions.", "The distance to the next band is the least at one k-point, among the states within 0.1 eV of the edge.", "The moments are held in their order, which a real crystal may have lost at 300 K. Another order, even of nearly the same energy, can halve or double a heavy mass.", "Values are capped at 50 mₑ. A heavier mass is only rough, and the interpolation's noise can make it far too light.", "These masses can depend strongly on the U, and with the same U two codes differed by a quarter in one of our tests. Real carriers in such a crystal may hop as small polarons, which are left out.", "The remaining notes are on the crystal's structure and ground state.", "In our tests on five chlorides and bromides, the gap in r²SCAN with a U was up to 1.5 eV too narrow. We have tested no fluoride, whose gap may be several eV too narrow.", "r²SCAN+U can choose the wrong magnetic order, or give one to a crystal that really has none."], "caution": "Some of these results are doubtful; see the notes after them.", "structure": {"cell": {"a": 5.709, "b": 4.702, "c": 10.786, "beta": 99.1}, "sites": [["Fe", "2a", 0.016, 0, 0.2552], ["Fe", "2a", 0.243, 0.4733, 0.4901], ["Fe", "2a", 0.2463, 0.9895, 0.9936], ["Fe", "2a", 0.4806, 0.4653, 0.2546], ["O", "2a", 0.2409, 0.2925, 0.3171], ["F", "2a", 0.0304, 0.7932, 0.4282], ["F", "2a", 0.0371, 0.6678, 0.9304], ["F", "2a", 0.2348, 0.1844, 0.8157], ["F", "2a", 0.2711, 0.6955, 0.6735], ["F", "2a", 0.2839, 0.78, 0.1695], ["F", "2a", 0.4657, 0.1933, 0.5855], ["F", "2a", 0.468, 0.2911, 0.0804]], "relaxed_in": "r²SCAN+U (U = 2.5 eV on Fe)", "starting_structure": "a calculated one from the Alexandria database"}, "values": {"electron_mass_mₑ": "over 50", "electron_masses_by_direction_mₑ": {"along b": "over 50", "along a": "over 50", "normal to the ab plane": "over 50"}, "electron_density_of_states_mass_mₑ": 39, "effective_density_of_conduction_states_at_300_K_per_cm3": 6e+21, "distance_to_the_next_conduction_band_of_its_spin_eV": 0.0, "hole_mass_mₑ": "over 50", "hole_masses_by_direction_mₑ": {"along b": "over 50", "along a": "over 50", "normal to the ab plane": "over 50"}, "hole_density_of_states_mass_mₑ": 32, "effective_density_of_valence_states_at_300_K_per_cm3": 4.5e+21, "distance_to_the_next_valence_band_of_its_spin_eV": 0.0}, "ground_state": {"method": "r²SCAN+U", "program": "dft", "energy_above_hull_meV_per_atom": 35, "magnetic_order": "antiferromagnetic"}, "notes_on_the_results": {"notes": ["Electrons: 170 mₑ along b, 280 along a and over 61000 normal to the ab plane, with a harmonic mean of 320. Their density-of-states mass, with all bands and valleys, is 38.6 mₑ. At the edge's own wavevector, the next band of its spin lies 0.03 eV higher. Among the states within 0.1 eV of the edge, that vertical distance falls to zero.", "Holes: 190 mₑ along b, 720 along a and over 69000 normal to the ab plane, with a harmonic mean of 450. Their density-of-states mass, with all bands and valleys, is 31.9 mₑ. At the edge's own wavevector, the next band of its spin lies 0.03 eV lower. Among the states within 0.1 eV of the edge, that vertical distance falls to zero.", "The magnetic cell is twice as large as the crystal's primitive cell. That folds the bands, so the next band can be the same one, brought from another wavevector."], "on_the_method": {"known_error": "We have no test on magnets or on bands as narrow as its electrons' and holes', whose masses depend strongly on the functional and the U, and whose real carriers often hop as small polarons."}}, "run_times": {"this_property": ["r²SCAN+U single point with band energies, 5 runs (48 atoms, 84 k-points, spin-polarised): from 36 s (bands at 2 k-points) to 6.8 min (bands at 320 k-points) on 16 vCPUs, summing to 17 min.", "BoltzTraP2, band interpolation and Boltzmann transport (48 atoms, 24 bands, 35 irreducible k-points): 5 s on 4 vCPUs (AMD EPYC).", "Together these used 4.5 vCPU-hours."]}}